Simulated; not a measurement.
{"property": "core-level binding energies and their shifts (XPS)", "surface": "bare TiN(100)", "species": "HfF4 (hafnium tetrafluoride), adsorbed whole. Its Hf is bonded to 1 N of the surface; 4 of its F are each bonded to 1 Ti of the surface.", "structure_from": "r²SCAN+rVV10 in our DFT code relaxed it, after a search with a learned potential. It's the lowest structure found in which the adsorbate stays whole, and its reactions, which may lead lower, weren't searched for. In that functional it lies at -3.07 eV from the clean slab and the free adsorbate.", "series": ["Core levels after adsorption of compounds of Hf on bare TiN(100), changing the ligands", "Core levels after adsorption of the compounds MF4 on bare TiN(100), changing the central atom M", "Core levels after adsorption of HfF4 on the metals, nitrides and oxides that meet in selective deposition, changing the surface"], "slab": "The slab was cut from the bulk crystal, with 4 atomic layers. The lowest 2 are held at the bulk's places. Here its cell has 52 Ti, 52 N, Hf and 4 F in all, on 1.16 nm², which makes 0.86 of the added species per nm².", "definition": "A binding energy is the energy that takes one electron out of that atom's core shell, with the other electrons relaxed and the nuclei held, as in the main line of an X-ray photoelectron spectrum (XPS). It counts from the Fermi level. For a shift from a gas, the clean face's work function is added. A shift is this line less the other, so that a positive one is a higher binding energy. Its initial-state part is the change in the depth of the shell's Kohn–Sham level without a hole, and its final-state part is the rest, which is negative where the hole is better screened. Satellites, multiplets and vibrations are left out.", "method": "Plane-wave PAW DFT in VASP 6.6.1, in r²SCAN, RPBE and PBEsol, all on that one structure, with a cutoff of 450 eV, real-space projectors, Gaussian smearing of 0.15 eV, a Γ-centred 3×3 mesh, and the Coulomb kernel cut off across the vacuum. The PAW files are Ti_sv, N_GW, Hf_sv_GW and F. Each energy is the difference of two self-consistent total energies, with and without the hole (ΔSCF). The hole is spherical and has no spin, and the rest of the core is frozen. The runs have no spin. The electron goes to the Fermi level. Our own classical correction, for a charge and its mirror image with the calculated dipole, takes out the repulsion of the hole's periodic images. Charges are Bader's, from critic2, and count the hole's own. They're only a rough guide to a shift, since a hole makes its atom's basin swell, and the border between two atoms of one element moves easily. So a species' gain of Bader electrons overstates what the hole draws from the slab, most of all where its atom is bonded to the surface. A bond here is a distance within about 0.4 Å of the sum of two covalent radii.", "scale": "The calculation gives only differences, so each functional is made to match one measured line of each element, which no shift depends on: Hf 4f7/2 at 14.2 eV from the Fermi level in hafnium (as given by the X-Ray Data Booklet); F 1s at 694.31 eV in HF gas (as given by Beach, 1985); Ti 2p3/2 at 453.8 eV from the Fermi level in titanium (as given by the X-Ray Data Booklet); N 1s at 405.52 eV in NH3 gas (as given by Jana and Herbert, 2023).", "known_errors": "Our lab check was on faces of metals, clean and with atoms or small molecules. r²SCAN missed 19 measured shifts of the substrate's own top atoms by 0.07 eV on average, or 20% of their mean size (RPBE by 0.06 eV and PBEsol by 0.06 eV), and by 0.1 at most, and had the right sign in 15 of the 15 of 0.2 eV or more. It missed 34 binding energies by 0.20 eV on average, or 0.05% (RPBE by 0.26 eV and PBEsol by 0.27 eV), and by 0.7 at most. In a change of those from one species or surface to another it missed by 0.29 eV, or 23% of the changes' mean size. That met our own marks. It had no case like this one, with such a species on this sort of substrate, so these values' errors may be larger. A transition metal's own line in a compound is less sure: r²SCAN missed 6 measured shifts of Ti, Cr, Fe and Co between gases by 0.45 eV on average, or 18% (HSE06 by 0.30 eV). The scale of Hf and Ti is set in a metallic crystal, and carries over to other materials less well. On such scales r²SCAN's binding energies of gases were off from measurements by -0.1 to +0.1 eV for Sn, -1.2 to -0.3 eV for Ti, -1.1 to -0.3 eV for Cr, +0.3 to +0.4 eV for Fe and +0.2 to +0.9 eV for Co (at most 0.3%), and no other element was tested. A distance between such a line and another element's has that error too, and shifts between like compounds should be surer. On the molecules by which we chose the PAW files, r²SCAN's shifts differed on average from those of all-electron PySCF, whose whole core relaxes, by 0.04 eV for Hf (2%; 3 molecules; 0.25 eV in the final-state part alone), 0.03 eV for F (3%; 8 molecules; 0.01 eV in the final-state part alone), 0.09 eV for Ti (3%; 3 molecules; 0.10 eV in the final-state part alone) and 0.04 eV for N (1%; 8 molecules; 0.02 eV in the final-state part alone). In tests on Al, Cu or Ru, a line moved by 0.02 eV on average and 0.07 at most with the holes twice as far apart, at the same coverage (6 holes, in PBEsol); by 0.01 eV on average and 0.02 at most with a finer k-mesh (6 holes, in PBEsol); by 0.04 eV on average and 0.14 at most with a cutoff of 600 eV and exact projectors (6 holes, in r²SCAN). At the top of a tall species the holes' distance moved one by 0.11 eV. No thicker slab of a metal was tested. No shift of a surface species from a free molecule was checked against measurements, and such a one also has the error of the face's vacuum level. The lines are for this coverage, and include the field of the species in the other cells. In three PBEsol tests outside metals, a quarter of the coverage moved a line by 0.14 to 0.37 eV, or 14 to 27% of the species' change to the vacuum level. A line also depends on its structure: bonds 0.02 Å shorter moved one molecule's Hf 4f by 0.22 eV.", "substrate": {"about": "Its own lines are of a hole in a supercell of 128 atoms of the bulk crystal, at the slab's calculated lattice. The scales' crystals have lattices of their own, so even a pure metal's line can differ a little from the one that sets its scale.", "binding_energy_eV": {"Ti 2p3/2": {"r²SCAN": 454.73, "RPBE": 454.75, "PBEsol": 454.76}, "N 1s": {"r²SCAN": 397.22, "RPBE": 397.22, "PBEsol": 397.43}}, "clean_face's_work_function_eV": {"r²SCAN": 2.71, "RPBE": 2.63, "PBEsol": 2.91}, "work_function_with_the_species_in_r²SCAN_eV": 2.96}, "lines": [{"line": "Hf 4f7/2", "atom": "Hf1", "which_is": "Hf in HfF4, bonded to 4 F, and to N of the surface", "atoms_like_it_with_itself": 1, "bond_lengths_ang": {"F": [2.01, 2.01, 2.01, 2.01], "surface N": [1.96]}, "height_over_the_clean_face's_outermost_heavy_atom_ang": 2.0, "binding_energy_eV": {"r²SCAN": 16.56, "RPBE": 16.36, "PBEsol": 16.26}, "shifts": [{"from": "free HfF4's Hf bonded to 4 F", "eV": {"r²SCAN": -5.94, "RPBE": -5.81, "PBEsol": -5.69}, "initial-state_part_in_r²SCAN_eV": -1.6, "final-state_part_in_r²SCAN_eV": -4.34}], "in_r²SCAN": {"bader_charge_without_and_with_the_hole_e": [2.48, 2.31], "species'_gain_of_bader_electrons_with_the_hole": 1.07, "correction_for_the_hole's_images_already_included_eV": 0.0}}, {"line": "F 1s", "atom": "F2", "which_is": "F in HfF4, bonded to Hf, and to Ti of the surface", "atoms_like_it_with_itself": 4, "bond_lengths_ang": {"Hf": [2.01], "surface Ti": [2.22]}, "height_over_the_clean_face's_outermost_heavy_atom_ang": 2.1, "binding_energy_eV": {"r²SCAN": 685.9, "RPBE": 685.7, "PBEsol": 685.75}, "shifts": [{"from": "free HfF4's F bonded to Hf", "eV": {"r²SCAN": -3.99, "RPBE": -4.1, "PBEsol": -3.96}, "initial-state_part_in_r²SCAN_eV": -1.27, "final-state_part_in_r²SCAN_eV": -2.72}], "in_r²SCAN": {"bader_charge_without_and_with_the_hole_e": [-0.76, -0.04], "species'_gain_of_bader_electrons_with_the_hole": 0.55, "correction_for_the_hole's_images_already_included_eV": -0.01}}, {"line": "Ti 2p3/2", "atom": "Ti3", "which_is": "surface Ti bonded to 5 N, and to F of the species", "atoms_like_it_with_itself": 4, "bond_lengths_ang": {"N": [2.01, 2.06, 2.12, 2.14, 2.25], "species F": [2.22]}, "height_over_the_clean_face's_outermost_heavy_atom_ang": -0.1, "binding_energy_eV": {"r²SCAN": 454.8, "RPBE": 454.8, "PBEsol": 454.81}, "shifts": [{"from": "the substrate's own line", "eV": {"r²SCAN": 0.07, "RPBE": 0.05, "PBEsol": 0.05}, "initial-state_part_in_r²SCAN_eV": 0.16, "final-state_part_in_r²SCAN_eV": -0.09}], "in_r²SCAN": {"bader_charge_without_and_with_the_hole_e": [1.84, 1.47], "correction_for_the_hole's_images_already_included_eV": 0.0}}, {"line": "N 1s", "atom": "N4", "which_is": "surface N bonded to 5 Ti, and to Hf of the species", "atoms_like_it_with_itself": 1, "bond_lengths_ang": {"Ti": [2.13, 2.25, 2.25, 2.25, 2.25], "species Hf": [1.96]}, "height_over_the_clean_face's_outermost_heavy_atom_ang": 0.0, "binding_energy_eV": {"r²SCAN": 397.71, "RPBE": 397.68, "PBEsol": 397.88}, "shifts": [{"from": "the substrate's own line", "eV": {"r²SCAN": 0.49, "RPBE": 0.46, "PBEsol": 0.45}, "initial-state_part_in_r²SCAN_eV": 0.28, "final-state_part_in_r²SCAN_eV": 0.21}], "in_r²SCAN": {"bader_charge_without_and_with_the_hole_e": [-1.77, -1.48], "correction_for_the_hole's_images_already_included_eV": 0.0}}], "agreement_of_the_functionals": {"shifts_whose_sign_they_agree_on": 3, "shifts_whose_sign_they_disagree_on": 0, "other_shifts_within_0.1_eV_of_zero_in_one_or_more": 1, "their_mean_span": "0.11 eV, or 4% of the shifts' mean size"}, "clean_face's_top_atoms'_binding_energies_in_r²SCAN_eV": ["N bonded to 5 Ti, 0.0 Å deep: 396.83", "Ti bonded to 5 N, 0.2 Å deep: 454.80", "N bonded to 6 Ti, 2.2 Å deep: 397.44", "Ti bonded to 6 N, 2.2 Å deep: 454.55"], "structure": {"about": "In Å, with z along the outward normal. The atoms with lines are numbered, and the rest of the species and the slab's nearest atoms follow.", "cell_ang": [[10.77, 0.0, 0.0], [0.0, 10.77, 0.0], [0.0, 0.0, 19.0]], "atoms": ["Hf1 0.00 0.00 0.00", "F2 -1.97 -0.39 0.11", "Ti3 0.43 -2.21 -2.09", "N4 0.00 0.00 -1.96", "F -0.39 1.97 0.11", "F 1.97 0.39 0.11", "F 0.39 -1.97 0.11", "N 0.84 -4.17 -2.02", "N 0.41 -2.07 -4.15", "N -1.67 -2.50 -2.05", "Ti 0.00 0.00 -4.09", "N 2.50 -1.67 -2.05", "Ti -2.21 -0.43 -2.09", "Ti -0.43 2.20 -2.10", "Ti 2.21 0.43 -2.10", "Ti 0.83 -4.12 -4.18", "Ti -1.25 -4.58 -2.18", "Ti 2.92 -3.73 -2.18", "Ti -1.65 -2.46 -4.17", "Ti 2.46 -1.65 -4.17", "N 1.67 2.50 -2.05", "N -2.50 1.67 -2.05", "N -2.07 -0.41 -4.15", "N -0.41 2.07 -4.15", "N 2.07 0.41 -4.15", "N -0.84 4.17 -2.02", "N 4.17 0.84 -2.02", "N -4.17 -0.84 -2.02", "N -1.24 -4.56 -4.16", "N 2.90 -3.73 -4.17"]}, "run_times": ["the ground state of a slab in VASP, in PBEsol and then RPBE and then r²SCAN (109 atoms): 3,049 s on 16 vCPUs (AMD EPYC).", "a core hole of a slab in VASP, in PBEsol and then RPBE and then r²SCAN, 4 runs (109 atoms): 2,056 to 3,148 s each on 16 vCPUs (AMD EPYC, Intel Xeon)."]}